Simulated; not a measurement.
{"formula": "SnSiSe3", "space_group": "P2_1/c", "property": "point defect", "of": {"defect": "Sn on Se's site", "site": ["Se", "4e", 0.5102, 0.7237, 0.8065]}, "method": {"name": "HSE06 supercell at one k-point, with the atoms held where r²SCAN+rVV10 left them after a search in PBEsol, and corrected for its size", "program": "VASP 6.6.1, with our DFT code for the band gap and the permittivities, and pydefect 0.10.1 for the correction"}, "notes": ["Charges from +2 to −2 were calculated, in a supercell of 60 atoms whose images lie 10.9 Å apart. There, at one mean-value k-point, away from Γ, VASP relaxed 18 defect structures with PBEsol, and then, with r²SCAN+rVV10, the best at each charge that the defect held. A relaxation stops, often at its first step in the second functional, once it is predicted to gain under 4 meV more in the first or 8 meV in the second, and that gain is counted. One that runs out of steps may have up to 50 meV left. The size correction (after Kumagai and Oba) uses a static permittivity of 9 to 29 by axis. Of three sites it is on the one that is lowest at a charge of −2, by 0.50 and 0.67 eV in PBEsol. Its other charges were started only there, and on another site its levels may differ.", "Only the nearest neighbours are listed, so longer bonds may be left out.", "The remaining notes are on the crystal's structure and ground state.", "The gap in r²SCAN+rVV10 is typically 20 to 30% too narrow, by our tests."], "caution": "Some of these results are doubtful; see the notes after them.", "values": {"host_band_gap_eV": 2.21, "stable_charges": [1, 0, -1, -2], "further_charges_may_be_stable": true, "transition_levels": [{"charges": "+1/0", "above_valence_band_eV": 0.33, "below_conduction_band_eV": 1.88}, {"charges": "0/-1", "above_valence_band_eV": 1.26, "below_conduction_band_eV": 0.95}, {"charges": "-1/-2", "above_valence_band_eV": 1.28, "below_conduction_band_eV": 0.93}]}, "structure": {"cell": {"a": 7.502, "b": 10.893, "c": 7.007, "beta": 105.83}, "sites": [["Sn", "4e", 0.1307, 0.0617, 0.2821], ["Si", "4e", 0.3125, 0.7151, 0.4887], ["Se", "4e", 0.0481, 0.6756, 0.9072], ["Se", "4e", 0.23, 0.5156, 0.4224], ["Se", "4e", 0.5102, 0.7237, 0.8065]], "relaxed_in": "r²SCAN+rVV10", "starting_structure": "a calculated one from the Alexandria database"}, "ground_state": {"method": "r²SCAN+rVV10", "program": "our DFT code", "energy_above_hull_meV_per_atom": 10, "magnetic_order": "none"}, "notes_on_the_results": {"notes": ["VASP then ran HSE06 on six of the defect's structures and on the perfect cell, with the atoms held. Those are the states that were stable in r²SCAN or might become so, and the hybrid hasn't tested any other charge. The valence-band top is the perfect cell's highest level, moved by r²SCAN's step from its k-point to the true top, and the gap of 2.2 eV is HSE06's by our DFT code. These values leave out spin–orbit coupling, which narrows the ground state's gap by 0.04 eV.", "A charge of +2 isn't counted, since its last carriers may belong to the host, and stay near the defect only in so small a cell. But it may be a real state of the defect.", "As the Fermi level rises through the gap, the defect's charge seems to go from +2 to +1, then 0, then −1, then −2. (+2/+1) isn't settled, and came out 0.10 eV above the valence-band top and 2.11 eV below the conduction-band bottom. (+1/0) lies 0.33 eV above the valence-band top and 1.88 eV below the conduction-band bottom. (0/−1) lies 1.26 eV above the valence-band top and 0.95 eV below the conduction-band bottom. (−1/−2) lies 1.28 eV above the valence-band top and 0.93 eV below the conduction-band bottom.", "Counting from the valence-band top, the study from r²SCAN+rVV10's energies, in the same gap, has (+1/0) at 0.33 eV; (0/−1) at 1.10 eV; (−1/−2) at 1.14 eV.", "At a charge of −2, it has 2 Si at 2.56 to 2.59 Å and 3 Sn at 3.15 to 3.30 Å, where Se had 2 Si at 2.31 Å, and lies 0.5 Å off the site, and one Sn atom has moved 1.0 Å towards the defect's site. At a charge of −1, with one unpaired electron and 50% of the atoms' spin on one Sn, it has 2 Si at 2.57 to 2.60 Å and 2 Sn at 3.15 to 3.35 Å, where Se had 2 Si at 2.31 Å, and lies 0.5 Å off the site. At a charge of 0, it has 2 Si at 2.63 Å and 1 Sn at 3.29 Å, where Se had 2 Si at 2.31 Å, and lies 0.6 Å off the site. At a charge of +1, with one unpaired electron and 30% of the atoms' spin on one Sn, it has 2 Si at 2.65 Å and 1 Sn at 3.31 Å, where Se had 2 Si at 2.31 Å, and lies 0.5 Å off the site. At a charge of +2, it has 2 Si at 2.67 Å and 2 Sn at 3.30 to 3.50 Å, where Se had 2 Si at 2.31 Å, and lies 0.5 Å off the site.", "That near the valence-band top, and at so high a charge, (+2/+1) may not lie in the gap at all, given the error of the correction for the cell's size.", "The charge −1 is stable by only 0.01 eV, which is within this method's error, so it may not be stable at all."], "on_the_method": {"known_error": "This sort of defect wasn't checked systematically, but donors' levels deeper than 0.1 eV were 0.3 eV from measured ones on average, and anion vacancies' 0.5 eV."}}, "run_times": {"this_property": ["Our DFT code, r²SCAN single point (20 atoms, 20 k-points): 14 s on 4 vCPUs (AMD EPYC).", "Our DFT code, r²SCAN single point (20 atoms, 90 k-points): 15 s on 16 vCPUs (AMD EPYC).", "Our DFT code, r²SCAN single point with band energies, 6 runs (20 atoms): from 10 s (20 k-points, bands at 15 k-points) to 21 s (20 k-points, bands at 62 k-points) on 16 vCPUs, summing to 86 s.", "Our DFT code, r²SCAN single point with band energies (20 atoms, 20 k-points, bands at 4 k-points): 18 s on 4 vCPUs (AMD EPYC).", "Our DFT code, HSE06 single point with band energies (20 atoms, 20 k-points, bands at 4 k-points): 3.2 min on 32 vCPUs (Intel Xeon).", "Our DFT code, r²SCAN DFPT Γ-point phonons, permittivity and Born charges with their ground state (20 atoms, 36 k-points, further k-points of its own for the field's response): 4.3 min on 16 vCPUs (Intel Xeon).", "pydefect, finite-size charge corrections, 32 runs: 2 to 6 s each on 4 vCPUs, summing to 81 s.", "Its runs, timed or not, include those on the perfect crystal, and the semilocal search for the defect's structures."]}}